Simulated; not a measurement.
{"formula": "FeAsTe", "space_group": "P2_1/c", "property": "lattice thermal conductivity", "of": {"temperature_K": 300}, "method": {"name": "the phonons' Boltzmann equation with three-phonon, four-phonon and isotope scattering, and wave-like tunnelling between branches, on forces from r²SCAN", "program": "The DFT code, phono3py 4.13 and FourPhonon 1.3, with our own scripts for the force constants", "known_error": "In our test of r²SCAN near 300 K on 44 crystals that are bonded in three dimensions, it lay typically 13% above single crystals' measured values and 50% above polycrystals', and one in ten was off by a factor of 2."}, "notes": ["The crystal is taken as perfectly ordered, and any mixing of its elements on one kind of site, as in a solid solution, would usually lower the conductivity, and greatly if their masses differ widely.", "The conductivity is a mean over directions, for the perfect lattice as it is at 0 K, whether or not that survives to this temperature.", "The force constants were fitted to the forces in 118 randomly displaced supercells, with Born charges found by perturbation theory with r²SCAN.", "The strongest bonds set the cubic forces' share, which says little of a loosely held atom.", "The carriers' medians are weighted by the heat that each mode carries, and that of the free path needn't be the product of the other two. These medians follow whichever modes still carry the heat, so more scattering can raise them.", "Branches are counted from the lowest at each wavevector.", "The phonons' mesh has 729 wavevectors, and a listed mode's share of the heat is that of all its equivalent wavevectors together. The modes nearest Γ also stand for the longer waves that the mesh misses, so their shares, and those of the lowest frequencies, depend on the mesh.", "Tunnelling between branches is in the conductivity, and is left out of the shares of the heat and of the medians.", "The grains' walls are taken to scatter every phonon. The values by axis within one grain have the bulk crystal's tunnelling.", "Wavevectors q are in the reciprocal axes of the conventional cell.", "The values leave out spin–orbit coupling."], "caution": "The crystal's structure or ground state is in some doubt; see the notes after the results.", "structure": {"cell": {"a": 6.202, "b": 6.102, "c": 6.227, "beta": 114.13}, "sites": [["Fe", "4e", 0.2146, 0.0094, 0.2077], ["As", "4e", 0.143, 0.1478, 0.8376], ["Te", "4e", 0.3464, 0.6285, 0.1342]], "relaxed_in": "r²SCAN", "starting_structure": "a calculated one from the Materials Project"}, "values": {"conductivity_W_per_m_K": 18, "conductivity_by_axis_W_per_m_K": {"a": 17, "b": 18, "c": 19}, "principal_conductivities_W_per_m_K": [15, 18, 20], "isotopically_pure_conductivity_W_per_m_K": 18, "conductivity_in_100_nm_grains_W_per_m_K": 8.9, "conductivity_by_axis_within_one_100_nm_grain_W_per_m_K": {"a": 8.5, "b": 9.6, "c": 9.6}, "frequency_below_which_heat_is_carried_in_100_nm_grains_cm-1": {"50%": 91, "90%": 178}, "percent_of_heat_by_the_lowest_three_branches_in_100_nm_grains": 66, "lattice_thermal_diffusivity_mm2_per_s": 8.3, "isochoric_heat_capacity_MJ_per_m3_K": 2.12, "heat_carriers": {"median_free_path_nm": 94, "median_speed_km_per_s": 3.0, "median_lifetime_ps": 29, "percent_of_heat_capacity_that_carries_half_the_heat": 1.6}, "frequency_below_which_heat_is_carried_cm-1": {"50%": 73, "90%": 135}, "percent_of_heat_by_frequency_cm-1": {"0 to 20": 1, "20 to 40": 19, "40 to 60": 17, "60 to 80": 21, "80 to 100": 18, "100 to 120": 11, "120 to 140": 4, "140 to 160": 2, "160 to 180": 2, "180 to 200": 2, "over 200": 3}, "percent_of_heat_by_branch": {"1": 32, "2": 24, "3": 25, "4": 4, "5": 4, "6": 2, "7 to 36": 11}, "modes_that_carry_the_most_heat": [{"branch": 3, "at": "q = (1/9, 0, −1/9)", "equivalent_wavevectors": 2, "frequency_cm-1": 39, "speed_km_per_s": 5.5, "lifetime_ps": 110, "percent_of_heat": 1.9}, {"branch": 1, "at": "q = (0, 0, 1/9)", "equivalent_wavevectors": 2, "frequency_cm-1": 21, "speed_km_per_s": 3.3, "lifetime_ps": 250, "percent_of_heat": 1.5}, {"branch": 1, "at": "q = (1/9, 0, 0)", "equivalent_wavevectors": 2, "frequency_cm-1": 20, "speed_km_per_s": 3.1, "lifetime_ps": 280, "percent_of_heat": 1.4}, {"branch": 3, "at": "q = (0, 1/9, 0)", "equivalent_wavevectors": 2, "frequency_cm-1": 36, "speed_km_per_s": 5.8, "lifetime_ps": 77, "percent_of_heat": 1.4}, {"branch": 1, "at": "q = (0, 1/9, 0)", "equivalent_wavevectors": 2, "frequency_cm-1": 19, "speed_km_per_s": 3.1, "lifetime_ps": 250, "percent_of_heat": 1.4}, {"branch": 3, "at": "q = (0, 1/9, 1/9)", "equivalent_wavevectors": 4, "frequency_cm-1": 50, "speed_km_per_s": 5.5, "lifetime_ps": 46, "percent_of_heat": 1.3}, {"branch": 3, "at": "q = (1/9, 1/9, 0)", "equivalent_wavevectors": 4, "frequency_cm-1": 49, "speed_km_per_s": 5.4, "lifetime_ps": 48, "percent_of_heat": 1.3}, {"branch": 3, "at": "q = (1/9, 1/9, −1/9)", "equivalent_wavevectors": 4, "frequency_cm-1": 55, "speed_km_per_s": 5.7, "lifetime_ps": 42, "percent_of_heat": 1.3}], "heat_capacity_weighted_anharmonic_linewidth_percent_of_frequency": 0.35, "cubic_forces_at_classical_thermal_displacements_percent_of_harmonic": 11, "four_phonon_percent_of_heat_carrying_phonons_scattering": 2, "tunnelling_percent_of_conductivity": 1}, "ground_state": {"method": "r²SCAN", "program": "dft", "energy_above_hull_meV_per_atom": 0, "magnetic_order": "none"}, "notes_on_the_results": {"notes": ["The direction of the lowest principal value lies 19° from the normal to b and c.", "The conductivity would be 2% higher without four-phonon scattering, and 1% lower in the relaxation-time approximation.", "Our own correction for the longest sound waves, which phono3py's mesh samples poorly, gives 10% of the conductivity.", "By the fitted force constants, the lowest optical mode at Γ is 102 cm⁻¹, with 71% of its kinetic energy on Te and 24% on As; and the lowest mode of the waves that double the cell, at q = (1/2, 0, 0), is 73 cm⁻¹, moving the atoms mostly along c, with 48% of its kinetic energy on Te, 34% on As and 18% on Fe.", "A separate calculation of its harmonic spectrum, by frozen waves, found no imaginary mode at its own wavevectors.", "The remaining notes are on the crystal's structure and ground state.", "Without spin–orbit coupling, a narrow gap in r²SCAN of a compound of Sb, Te, Hg or Tl can be too wide as well as too narrow."]}, "run_times": {"this_property": ["Drawing of randomly displaced supercells: 2 s on 4 vCPUs (Intel Xeon).", "r²SCAN single point, 88 runs: from 14 s (48 atoms, 2×2×2 k-mesh) to 68 s (60 atoms, 16 k-points) on 16 vCPUs (AMD EPYC), summing to 37 min.", "r²SCAN single point, 34 runs: from 25 s (36 atoms, 2×2×2 k-mesh) to 54 s (36 atoms, 12 k-points) on 4 vCPUs (AMD EPYC), summing to 22 min.", "r²SCAN DFPT permittivity and Born charges with their ground state (12 atoms, 5×5×5 k-mesh, further k-points of its own for the field's response): 38 s on 16 vCPUs (AMD EPYC).", "phono3py and FourPhonon, phonon Boltzmann transport with three-phonon scattering and randomly sampled four-phonon processes, after a fit of force constants to given forces (12 atoms, 729 three-phonon q-points): 7.2 min on 16 vCPUs (AMD EPYC).", "Together these used 13 vCPU-hours."]}}